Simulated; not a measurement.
{"formula": "Cr2RuRh", "space_group": "Pmmn", "property": "relaxed structure and formation energy", "method": {"name": "r²SCAN", "program": "dft", "known_error": "On magnetic metals in our tests, it missed measured formation enthalpies by 0.08 eV per atom and volumes by 2% on average. Its competing phases and elements may have used any of our builds. Put on one zero, their energies agreed within 0.13 meV per atom in nine of ten, but about one magnetic run in fifty ended in another state."}, "notes": ["A learned potential took the relaxation's first steps, and DFT finished it. No distortion of lower symmetry was looked for, except any that an order of spins or orbitals brings, so the crystal may be unstable against one.", "The hull is built from a list of measured and predicted phases of these elements, in the same method. Most of those were relaxed by a learned potential and then loosely by DFT, which in a few left the potential's cell as it was.", "In our tests the cohesive energies of 22 transition metals missed by 0.4 eV per atom on average, and a compound carries its elements' errors in proportion.", "The states at the Fermi level are averaged over about 0.1 eV.", "The formation energy is relative to antiferromagnetic bcc Cr, hcp Ru and fcc Rh.", "Our list of phases has no other structure of this formula, so none was compared.", "r²SCAN puts the magnetic metals Cr, Fe and Co too low in energy beside many of their compounds, so one that has been made can seem unstable, most of all where that element is among its competing phases. In our tests, the formation energies of CoSb, Co₂P, Zr₂Co, HfCo₂, FeGe, FeSi and Cr₃Si lay about 0.1 to 0.2 eV per atom above measured ones, but those of Pt's alloys with Cr or Fe (CrPt₃, FePt, FePt₃ and Fe₃Pt) lay about as far below.", "r²SCAN can give a metal moments that are too large, or that the real one lacks, and can choose the wrong order.", "r²SCAN's large moments on Cr made several metals' volumes over 5% too large in our tests."], "caution": "Some of these results are doubtful; see the notes after them.", "values": {"formation_energy_eV_per_atom": -0.02, "energy_above_hull_meV_per_atom": 55, "cohesive_energy_eV_per_atom": 4.7, "band_gap_eV": 0.0, "states_at_fermi_level_per_eV_per_atom": 0.69, "unenhanced_sommerfeld_coefficient_mJ_per_K2_per_mol_of_atoms": 1.63, "density_g_per_cm3": 9.58, "volume_Å3_per_atom": 13.35, "magnetic_order": "antiferromagnetic", "kind_of_order_is_decided_in_this_method": true, "net_moment_μB_per_formula_unit": 0.0, "dimensions_of_bonding": 3, "is_polar": false, "nearest_neighbours_Å": {"Cr–Ru": 2.6, "Cr–Rh": 2.62}, "neighbours": {"Cr": "4 Ru (2 at 2.60, 1 at 2.61 and 1 at 2.70 Å), 4 Rh (2 at 2.62, 1 at 2.64 and 1 at 2.67 Å) and 4 Cr (2 at 2.69, 1 at 2.74 and 1 at 2.76 Å) [anticuboctahedron]", "Ru": "8 Cr (4 at 2.60, 2 at 2.61 and 2 at 2.70 Å) and 4 Rh (2 at 2.74 and 2 at 2.75 Å) [anticuboctahedron]", "Rh": "8 Cr (4 at 2.62, 2 at 2.64 and 2 at 2.67 Å) and 4 Ru (2 at 2.74 and 2 at 2.75 Å) [anticuboctahedron]"}, "shortest_distances_of_other_pairs_Å": {"Rh–Rh": 3.86, "Ru–Ru": 3.89}, "lowest_mixture_of_other_formulas": [{"formula": "CrRh", "space_group": "P4/mmm", "share_of_atoms": 0.5, "formation_energy_eV_per_atom": -0.15, "structure_is_by_analogy": true}, {"formula": "Cr", "share_of_atoms": 0.25}, {"formula": "Ru", "share_of_atoms": 0.25}], "energy_above_that_mixture_meV_per_atom": 55}, "structure": {"origin_choice": 2, "cell": {"a": 4.278, "b": 5.498, "c": 4.54}, "sites": [["Cr", "4e", 0.25, 0.501, 0.1805], ["Ru", "2a", 0.25, 0.25, 0.692], ["Rh", "2b", 0.25, 0.75, 0.6845]], "relaxed_in": "r²SCAN", "before_relaxation": {"source": "a calculated one from the Alexandria database", "space_group": "Pmmn", "origin_choice": 2, "cell": {"a": 4.193, "b": 5.382, "c": 4.582}, "sites": [["Cr", "4e", 0.25, 0.5051, 0.1643], ["Ru", "2a", 0.25, 0.25, 0.6923], ["Rh", "2b", 0.25, 0.75, 0.6798]]}}, "notes_on_the_results": {"notes": ["In its magnetic order, a distortion strains the crystal by up to 0.3% and shifts atoms by up to 0.04 Å, which is averaged out in the structure that is given."]}, "run_times": {"relaxation_and_ground_state": ["The learned potential PET-OMat, first guess at the structure, which DFT may not use (8 atoms): 9 s on 4 vCPUs (AMD EPYC).", "r²SCAN single point, 4 runs (8 atoms, spin-polarised): from 23 s (96 k-points) to 68 s (400 k-points, light settings) on 4 vCPUs (AMD EPYC), summing to 3.2 min.", "r²SCAN relaxation, 9 runs (spin-polarised): from 16 s (8 atoms, 350 k-points, 6 steps) to 72 s (16 atoms, 448 k-points, 5 steps) on 16 vCPUs (AMD EPYC), summing to 4.8 min.", "r²SCAN single point, 10 runs (8 atoms, light settings): from 13 s (392 k-points) to 26 s (420 k-points, spin-polarised) on 4 vCPUs (AMD EPYC), summing to 3.4 min.", "r²SCAN single point, 20 runs (spin-polarised): from 8 s (8 atoms, 392 k-points, light settings) to 30 s (16 atoms, 448 k-points) on 16 vCPUs (AMD EPYC), summing to 4.7 min.", "r²SCAN single point with band energies (16 atoms, 448 k-points, bands at 321 k-points, spin-polarised): 68 s on 16 vCPUs (AMD EPYC).", "Together these used 3.3 vCPU-hours."]}}